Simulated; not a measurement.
{"formula": "TaNb2VTe8", "space_group": "R3m", "property": "orbital make-up of the electronic states", "method": {"name": "r²SCAN+rVV10, with Löwdin's projections of the states", "program": "our DFT code", "known_error": "In our tests on 61 crystals, our DFT code and VASP agreed within 0.05 eV on a centre and 1 point on a share nine times in ten, but another choice of orbitals often changes a share by 10 to 60% of itself, and typically moves a centre by 0.1 eV, or by 0.3 for an early metal's d and 0.7 for a metal's p."}, "notes": ["Our DFT code projects the states on free atoms' orbitals, made orthogonal by Löwdin's method, and our own script averages over energy, so counts and shares are approximate.", "A shell's centre is the mean energy of the middle 80% of its filled states, over all its element's atoms, and its marks are the means around their 10% and 90% points. Its count includes its share of the bonds, so a formally empty shell has one too.", "Energies are from the Fermi level, and states are counted down to −17 eV. A shell may have gaps between its marks, so its centre is a mean and needn't be a level. Weight in a distant band can pull a mark far out, and the centre too.", "Densities of states are of both spins, and are converged to about 5%, except beside narrow peaks and in dips. Those at the Fermi level are averaged over about 0.1 eV, so beside a steep edge they take in its tail.", "The rest of the states lies in shells that aren't named, such as most elements' outer s, or in no orbital, as between the atoms. Most metals' empty p shells aren't projected on, so their neighbours' counts and shares take in part of that weight.", "These states are calculated without spin–orbit coupling, which would split Ta 5d and Te 5p.", "The remaining notes are on the crystal's structure and ground state.", "r²SCAN+rVV10 can give a metal moments that are too large, or that the real one lacks, and can choose the wrong order."], "caution": "The crystal's structure or ground state is in some doubt; see the notes after the results.", "values": {"filled_shells": {"Ta 5d": {"electrons_per_atom": 4.1, "centre_eV": -2.44, "lower_mark_eV": null, "upper_mark_eV": -0.5}, "Nb 4d": {"electrons_per_atom": 4.2, "centre_eV": -2.33, "lower_mark_eV": null, "upper_mark_eV": -0.6}, "V 3d": {"electrons_per_atom": 3.9, "centre_eV": -1.74, "lower_mark_eV": -4.4, "upper_mark_eV": -0.7}, "Te 5s": {"electrons_per_atom": 1.8, "centre_eV": -11.18, "lower_mark_eV": -12.2, "upper_mark_eV": -7.4}, "Te 5p": {"electrons_per_atom": 4.2, "centre_eV": -2.81, "lower_mark_eV": -4.9, "upper_mark_eV": -1.0}}, "states_at_the_fermi_level_per_eV_per_atom": 0.39, "mean_states_per_eV_per_atom_in_ranges_from_the_fermi_level": {"−1.5 to 0 eV": 0.82, "−0.3 to 0 eV": 0.31, "0 to 0.3 eV": 0.51, "0 to 1.5 eV": 0.36}, "shares_at_the_fermi_level_percent": {"Nb 4d": 33, "Te 5p": 26, "Ta 5d": 20, "V 3d": 14, "Te 5s": 1, "the rest": 5}, "states_at_the_fermi_level_per_eV_per_atom_of_its_element": {"Ta 5d": 0.93, "Nb 4d": 0.77, "V 3d": 0.65, "Te 5s": 0.008, "Te 5p": 0.15}}, "structure": {"cell": {"a": 3.686, "c": 83.108}, "sites": [["Ta", "3a", 0, 0, 0], ["Nb", "3a", 0, 0, 0.249], ["Nb", "3a", 0, 0, 0.7511], ["V", "3a", 0, 0, 0.5002], ["Te", "3a", 0, 0, 0.0624], ["Te", "3a", 0, 0, 0.1064], ["Te", "3a", 0, 0, 0.3115], ["Te", "3a", 0, 0, 0.3552], ["Te", "3a", 0, 0, 0.5605], ["Te", "3a", 0, 0, 0.6045], ["Te", "3a", 0, 0, 0.8131], ["Te", "3a", 0, 0, 0.8541]], "relaxed_in": "r²SCAN+rVV10", "starting_structure": "a calculated one, made by putting other elements into a structure from the Materials Project or the Crystallography Open Database and relaxing it with the learned potential PET-OMat"}, "ground_state": {"method": "r²SCAN+rVV10", "program": "our DFT code", "energy_above_hull_meV_per_atom": 45, "magnetic_order": "ferromagnetic", "kind_of_order_is_decided_in_this_method": false}, "notes_on_the_results": {"notes": ["Part of Ta 5d lies far down, among the s bands, which pull its lower mark down to −7.1 eV, so that isn't given as a value.", "Part of Nb 4d lies far down, among the s bands, which pull its lower mark down to −6.6 eV, so that isn't given as a value.", "Within 1.5 eV of the Fermi level the density of states, per eV and atom and averaged over about 0.1 eV, is highest (1.30) at the lower end of that range. Within 1.5 eV of the Fermi level it is lowest (0.11) at +1.15 eV.", "The remaining notes are on the crystal's structure and ground state.", "The magnetic order is undecided, since the lowest states are too close to rank with confidence."]}, "run_times": {"this_property": ["Our DFT code, r²SCAN+rVV10 single point with density of states (12 atoms, 11×11×11 k-mesh, 21×21×21 k-mesh for the density of states, spin-polarised): 13 min on 16 vCPUs (AMD EPYC)."]}}